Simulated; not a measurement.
{"formula": "FeRu5Al6", "space_group": "Immm", "property": "altermagnetism and spin splitting", "method": {"name": "r²SCAN", "program": "dft", "known_error": "Its classing of a given order agreed with a second analysis for all 137 antiferromagnets in our tests, so it is as sure as the calculated order and structure."}, "notes": ["The remaining notes are on the crystal's structure and ground state.", "r²SCAN can give a metal moments that are too large, or that the real one lacks, and can choose the wrong order."], "structure": {"cell": {"a": 4.199, "b": 6.052, "c": 12.562}, "sites": [["Fe", "2a", 0, 0, 0], ["Ru", "2d", 0.5, 0, 0.5], ["Ru", "4i", 0, 0, 0.3298], ["Ru", "4j", 0.5, 0, 0.1516], ["Al", "4h", 0, 0.2261, 0.5], ["Al", "8l", 0, 0.2619, 0.1728]], "relaxed_in": "r²SCAN", "starting_structure": "a calculated one from the Alexandria database"}, "values": {"is_altermagnet": false, "largest_spin_moment_within_a_sphere_μB": 2.95}, "ground_state": {"method": "r²SCAN", "program": "dft", "energy_above_hull_meV_per_atom": 0, "magnetic_order": "antiferromagnetic"}, "notes_on_the_results": {"notes": ["In the calculated order, spins are opposed in all of the Fe–Fe pairs at 4.20 Å and in all at 6.05 Å. The real crystal's pattern can be another.", "It isn't an altermagnet, since a translation takes one spin's atoms to the other's, which makes the two spins' bands the same at every k-point. None of the orders that were searched is one."]}}